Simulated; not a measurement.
{"series": "On amorphous Al₂O₃ with 7.2 F per nm², one Al atom takes one OCH₃ after another", "what_changes": "their number", "about": "These values are gathered from the members' own records, and the series may have further members that aren't given here. A pair of members is compared in the methods that have both. The methods disagree on it if two put it in opposite orders, each by more than any stated margin, and it's otherwise too close to tell if one is within that margin. Signs are counted likewise. A percentage is null where the mean size is within the margin. Agreement between methods doesn't show that they're right.", "quantities": [{"quantity": "the energy to take up the last ligand from its acid, in eV", "methods_and_checks": ["A model of a step in thermal atomic layer etching. Materials and reagents are varied systematically, so this pair needn't be a known or workable etch. Each value is the energy of its equation's right side less the left, so a large positive one is a very unfavourable step. What isn't in square brackets is a gas. Each gas is the one written molecule, though some would condense or form dimers, as those of Al and Ga do strongly. Plane-wave PAW DFT, with no zero-point terms. Learned potentials proposed the structures, r²SCAN+rVV10 converged them, and any other method is a single point on those. RPBE has no dispersion term, so can put a state that dispersion binds, as it does a large adsorbed molecule, far too high. This sort missed our check against the temperatures at which chlorosilanes and TiCl₄ begin to etch fluoride powders, which tests only an order. Over 17 cases, the energy of an atom's whole removal from one flat face in r²SCAN+rVV10 put 28 of 38 like pairs (74%) in the measured order, where the mark was 75% and chance gives 50%. Those cases rest on seven slabs, and no other ligand or sort of surface was tested. With two or more ligands on the atom, one search alone can miss a far lower form. "], "members": [{"member": "1", "note": "[surface] + CH₃OH → [Al with 1 OCH₃] + HF. The whole face can rebuild to a lower form. Its own record lists a doubt.", "r²SCAN+rVV10": 0.09, "HSE06-D3(BJ)": 0.02, "rev-vdW-DF2": 0.15, "RPBE": 0.7, "ωB97M-V": 0.05}, {"member": "2", "note": "[Al with 1 OCH₃] + CH₃OH → [Al with 2 OCH₃] + HF. With 2 OCH₃, the Al atom has moved 2.9 Å from its site. The whole face can rebuild to a lower form. Its own record lists a doubt.", "r²SCAN+rVV10": 0.4, "HSE06-D3(BJ)": 0.42, "rev-vdW-DF2": 0.15, "RPBE": -0.06, "ωB97M-V": 0.23}, {"member": "3", "note": "[Al with 2 OCH₃] + CH₃OH → [Al with 3 OCH₃] + HF. With 2 OCH₃, the Al atom has moved 2.9 Å from its site. With 3 OCH₃, the Al atom has moved 2.9 Å from its site. By a learned potential, the surface with 3 OCH₃ on its Al atom and 3 F fewer is metastable by about 0.6 eV. The whole face can rebuild to a lower form. Its own record lists a doubt.", "r²SCAN+rVV10": 0.56, "HSE06-D3(BJ)": 0.46, "rev-vdW-DF2": 0.51, "RPBE": 0.74, "ωB97M-V": 0.51}], "agreement": {"margin": 0.03, "all methods but RPBE": {"on_each_member's_sign": {"agree": 2, "disagree": 0, "too_close_to_tell": 1}, "on_each_pair's_order": {"agree": 2, "disagree": 0, "too_close_to_tell": 1}}, "all methods": {"on_each_member's_sign": {"agree": 1, "disagree": 1, "too_close_to_tell": 1}, "on_each_pair's_order": {"agree": 2, "disagree": 1}}, "HSE06-D3(BJ) against r²SCAN+rVV10": {"on_each_member's_sign": {"agree": 2, "disagree": 0, "too_close_to_tell": 1}, "on_each_pair's_order": {"agree": 3, "disagree": 0}, "mean_difference": -0.05, "mean_absolute_difference_as_percent_of_the_mean_size": 18.1, "mean_absolute_difference_in_changes_between_members_as_percent_of_their_mean_size": 25.5}, "rev-vdW-DF2 against r²SCAN+rVV10": {"on_each_member's_sign": {"agree": 3, "disagree": 0}, "on_each_pair's_order": {"agree": 2, "disagree": 0, "too_close_to_tell": 1}, "mean_difference": -0.08, "mean_absolute_difference_as_percent_of_the_mean_size": 34.3, "mean_absolute_difference_in_changes_between_members_as_percent_of_their_mean_size": 66.0}, "ωB97M-V against r²SCAN+rVV10": {"on_each_member's_sign": {"agree": 3, "disagree": 0}, "on_each_pair's_order": {"agree": 3, "disagree": 0}, "mean_difference": -0.0867, "mean_absolute_difference_as_percent_of_the_mean_size": 24.8, "mean_absolute_difference_in_changes_between_members_as_percent_of_their_mean_size": 27.7}, "RPBE against r²SCAN+rVV10": {"on_each_member's_sign": {"agree": 2, "disagree": 1}, "on_each_pair's_order": {"agree": 2, "disagree": 1}, "mean_difference": 0.11, "mean_absolute_difference_as_percent_of_the_mean_size": 119.0, "mean_absolute_difference_in_changes_between_members_as_percent_of_their_mean_size": 227.7}}}, {"quantity": "the energy for the atom to leave with its ligands, in eV", "methods_and_checks": ["A model of a step in thermal atomic layer etching. Materials and reagents are varied systematically, so this pair needn't be a known or workable etch. Each value is the energy of its equation's right side less the left, so a large positive one is a very unfavourable step. What isn't in square brackets is a gas. Each gas is the one written molecule, though some would condense or form dimers, as those of Al and Ga do strongly. Plane-wave PAW DFT, with no zero-point terms. Learned potentials proposed the structures, r²SCAN+rVV10 converged them, and any other method is a single point on those. RPBE has no dispersion term, so can put a state that dispersion binds, as it does a large adsorbed molecule, far too high. This sort missed our check against the temperatures at which chlorosilanes and TiCl₄ begin to etch fluoride powders, which tests only an order. Over 17 cases, the energy of an atom's whole removal from one flat face in r²SCAN+rVV10 put 28 of 38 like pairs (74%) in the measured order, where the mark was 75% and chance gives 50%. Those cases rest on seven slabs, and no other ligand or sort of surface was tested. With two or more ligands on the atom, one search alone can miss a far lower form. "], "members": [{"member": "1", "note": "[Al with 1 OCH₃] → [vacancy] + AlF₂(OCH₃). The whole face can rebuild to a lower form. Its own record lists a doubt.", "r²SCAN+rVV10": 3.72, "HSE06-D3(BJ)": 3.65, "rev-vdW-DF2": 3.07, "RPBE": 1.56, "ωB97M-V": 3.57}, {"member": "2", "note": "[Al with 2 OCH₃] → [vacancy] + AlF(OCH₃)₂. With 2 OCH₃, the Al atom has moved 2.9 Å from its site. The whole face can rebuild to a lower form. Its own record lists a doubt.", "r²SCAN+rVV10": 3.85, "HSE06-D3(BJ)": 3.73, "rev-vdW-DF2": 3.42, "RPBE": 2.19, "ωB97M-V": 3.84}, {"member": "3", "note": "[Al with 3 OCH₃] → [vacancy] + Al(OCH₃)₃. With 3 OCH₃, the Al atom has moved 2.9 Å from its site. By a learned potential, the surface with 3 OCH₃ on its Al atom and 3 F fewer is metastable by about 0.6 eV. The whole face can rebuild to a lower form. Its own record lists a doubt.", "r²SCAN+rVV10": 3.84, "HSE06-D3(BJ)": 3.79, "rev-vdW-DF2": 3.44, "RPBE": 2.04, "ωB97M-V": 3.86}], "agreement": {"margin": 0.03, "all methods but RPBE": {"on_each_member's_sign": {"agree": 3, "disagree": 0}, "on_each_pair's_order": {"agree": 2, "disagree": 0, "too_close_to_tell": 1}}, "all methods": {"on_each_member's_sign": {"agree": 3, "disagree": 0}, "on_each_pair's_order": {"agree": 2, "disagree": 1}}, "HSE06-D3(BJ) against r²SCAN+rVV10": {"on_each_member's_sign": {"agree": 3, "disagree": 0}, "on_each_pair's_order": {"agree": 2, "disagree": 0, "too_close_to_tell": 1}, "mean_difference": -0.08, "mean_absolute_difference_as_percent_of_the_mean_size": 2.1, "mean_absolute_difference_in_changes_between_members_as_percent_of_their_mean_size": 53.8}, "rev-vdW-DF2 against r²SCAN+rVV10": {"on_each_member's_sign": {"agree": 3, "disagree": 0}, "on_each_pair's_order": {"agree": 2, "disagree": 0, "too_close_to_tell": 1}, "mean_difference": -0.493, "mean_absolute_difference_as_percent_of_the_mean_size": 13.0, "mean_absolute_difference_in_changes_between_members_as_percent_of_their_mean_size": 192.3}, "ωB97M-V against r²SCAN+rVV10": {"on_each_member's_sign": {"agree": 3, "disagree": 0}, "on_each_pair's_order": {"agree": 2, "disagree": 0, "too_close_to_tell": 1}, "mean_difference": -0.0467, "mean_absolute_difference_as_percent_of_the_mean_size": 1.6, "mean_absolute_difference_in_changes_between_members_as_percent_of_their_mean_size": 130.8}, "RPBE against r²SCAN+rVV10": {"on_each_member's_sign": {"agree": 3, "disagree": 0}, "on_each_pair's_order": {"agree": 2, "disagree": 0, "too_close_to_tell": 1}, "mean_difference": -1.87, "mean_absolute_difference_as_percent_of_the_mean_size": 49.3, "mean_absolute_difference_in_changes_between_members_as_percent_of_their_mean_size": 384.6}}}, {"quantity": "the energy of the whole removal from this site, in eV", "methods_and_checks": ["A model of a step in thermal atomic layer etching. Materials and reagents are varied systematically, so this pair needn't be a known or workable etch. Each value is the energy of its equation's right side less the left, so a large positive one is a very unfavourable step. What isn't in square brackets is a gas. Each gas is the one written molecule, though some would condense or form dimers, as those of Al and Ga do strongly. Plane-wave PAW DFT, with no zero-point terms. Learned potentials proposed the structures, r²SCAN+rVV10 converged them, and any other method is a single point on those. RPBE has no dispersion term, so can put a state that dispersion binds, as it does a large adsorbed molecule, far too high. This sort missed our check against the temperatures at which chlorosilanes and TiCl₄ begin to etch fluoride powders, which tests only an order. Over 17 cases, the energy of an atom's whole removal from one flat face in r²SCAN+rVV10 put 28 of 38 like pairs (74%) in the measured order, where the mark was 75% and chance gives 50%. Those cases rest on seven slabs, and no other ligand or sort of surface was tested. With two or more ligands on the atom, one search alone can miss a far lower form. "], "members": [{"member": "1", "note": "[surface] + CH₃OH → [vacancy] + AlF₂(OCH₃) + HF. The whole face can rebuild to a lower form. Its own record lists a doubt.", "r²SCAN+rVV10": 3.81, "HSE06-D3(BJ)": 3.67, "rev-vdW-DF2": 3.22, "RPBE": 2.27, "ωB97M-V": 3.62}, {"member": "2", "note": "[surface] + 2 CH₃OH → [vacancy] + AlF(OCH₃)₂ + 2 HF. The whole face can rebuild to a lower form. Its own record lists a doubt.", "r²SCAN+rVV10": 4.33, "HSE06-D3(BJ)": 4.16, "rev-vdW-DF2": 3.72, "RPBE": 2.83, "ωB97M-V": 4.12}, {"member": "3", "note": "[surface] + 3 CH₃OH → [vacancy] + Al(OCH₃)₃ + 3 HF. The whole face can rebuild to a lower form. Its own record lists a doubt.", "r²SCAN+rVV10": 4.88, "HSE06-D3(BJ)": 4.68, "rev-vdW-DF2": 4.25, "RPBE": 3.42, "ωB97M-V": 4.66}], "agreement": {"margin": 0.03, "all methods but RPBE": {"on_each_member's_sign": {"agree": 3, "disagree": 0}, "on_each_pair's_order": {"agree": 3, "disagree": 0}}, "all methods": {"on_each_member's_sign": {"agree": 3, "disagree": 0}, "on_each_pair's_order": {"agree": 3, "disagree": 0}}, "HSE06-D3(BJ) against r²SCAN+rVV10": {"on_each_member's_sign": {"agree": 3, "disagree": 0}, "on_each_pair's_order": {"agree": 3, "disagree": 0}, "mean_difference": -0.17, "mean_absolute_difference_as_percent_of_the_mean_size": 3.9, "mean_absolute_difference_in_changes_between_members_as_percent_of_their_mean_size": 5.6}, "rev-vdW-DF2 against r²SCAN+rVV10": {"on_each_member's_sign": {"agree": 3, "disagree": 0}, "on_each_pair's_order": {"agree": 3, "disagree": 0}, "mean_difference": -0.61, "mean_absolute_difference_as_percent_of_the_mean_size": 14.1, "mean_absolute_difference_in_changes_between_members_as_percent_of_their_mean_size": 3.7}, "ωB97M-V against r²SCAN+rVV10": {"on_each_member's_sign": {"agree": 3, "disagree": 0}, "on_each_pair's_order": {"agree": 3, "disagree": 0}, "mean_difference": -0.207, "mean_absolute_difference_as_percent_of_the_mean_size": 4.8, "mean_absolute_difference_in_changes_between_members_as_percent_of_their_mean_size": 2.8}, "RPBE against r²SCAN+rVV10": {"on_each_member's_sign": {"agree": 3, "disagree": 0}, "on_each_pair's_order": {"agree": 3, "disagree": 0}, "mean_difference": -1.5, "mean_absolute_difference_as_percent_of_the_mean_size": 34.6, "mean_absolute_difference_in_changes_between_members_as_percent_of_their_mean_size": 7.5}}}, {"quantity": "the energy to take up the last ligand from another reagent, in eV", "methods_and_checks": ["A model of a step in thermal atomic layer etching. Materials and reagents are varied systematically, so this pair needn't be a known or workable etch. Each value is the energy of its equation's right side less the left, so a large positive one is a very unfavourable step. What isn't in square brackets is a gas. Each gas is the one written molecule, though some would condense or form dimers, as those of Al and Ga do strongly. Plane-wave PAW DFT, with no zero-point terms. Learned potentials proposed the structures, r²SCAN+rVV10 converged them, and any other method is a single point on those. RPBE has no dispersion term, so can put a state that dispersion binds, as it does a large adsorbed molecule, far too high. This sort missed our check against the temperatures at which chlorosilanes and TiCl₄ begin to etch fluoride powders, which tests only an order. Over 17 cases, the energy of an atom's whole removal from one flat face in r²SCAN+rVV10 put 28 of 38 like pairs (74%) in the measured order, where the mark was 75% and chance gives 50%. Those cases rest on seven slabs, and no other ligand or sort of surface was tested. With two or more ligands on the atom, one search alone can miss a far lower form. "], "members": [{"member": "1", "note": "[surface] + Si(CH₃)₃(OCH₃) → [Al with 1 OCH₃] + SiF(CH₃)₃. The whole face can rebuild to a lower form. Its own record lists a doubt.", "r²SCAN+rVV10": -0.46, "HSE06-D3(BJ)": -0.49, "rev-vdW-DF2": -0.35, "RPBE": 0.09, "ωB97M-V": -0.46}, {"member": "2", "note": "[Al with 1 OCH₃] + Si(CH₃)₃(OCH₃) → [Al with 2 OCH₃] + SiF(CH₃)₃. With 2 OCH₃, the Al atom has moved 2.9 Å from its site. The whole face can rebuild to a lower form. Its own record lists a doubt.", "r²SCAN+rVV10": -0.15, "HSE06-D3(BJ)": -0.09, "rev-vdW-DF2": -0.36, "RPBE": -0.68, "ωB97M-V": -0.28}, {"member": "3", "note": "[Al with 2 OCH₃] + Si(CH₃)₃(OCH₃) → [Al with 3 OCH₃] + SiF(CH₃)₃. With 2 OCH₃, the Al atom has moved 2.9 Å from its site. With 3 OCH₃, the Al atom has moved 2.9 Å from its site. By a learned potential, the surface with 3 OCH₃ on its Al atom and 3 F fewer is metastable by about 0.6 eV. The whole face can rebuild to a lower form. Its own record lists a doubt.", "r²SCAN+rVV10": 0.01, "HSE06-D3(BJ)": -0.05, "rev-vdW-DF2": 0.01, "RPBE": 0.12, "ωB97M-V": -0.01}], "agreement": {"margin": 0.03, "all methods but RPBE": {"on_each_member's_sign": {"agree": 2, "disagree": 0, "too_close_to_tell": 1}, "on_each_pair's_order": {"agree": 2, "disagree": 0, "too_close_to_tell": 1}}, "all methods": {"on_each_member's_sign": {"agree": 1, "disagree": 2}, "on_each_pair's_order": {"agree": 1, "disagree": 1, "too_close_to_tell": 1}}, "HSE06-D3(BJ) against r²SCAN+rVV10": {"on_each_member's_sign": {"agree": 2, "disagree": 0, "too_close_to_tell": 1}, "on_each_pair's_order": {"agree": 3, "disagree": 0}, "mean_difference": -0.01, "mean_absolute_difference_as_percent_of_the_mean_size": 24.2, "mean_absolute_difference_in_changes_between_members_as_percent_of_their_mean_size": 25.5}, "rev-vdW-DF2 against r²SCAN+rVV10": {"on_each_member's_sign": {"agree": 2, "disagree": 0, "too_close_to_tell": 1}, "on_each_pair's_order": {"agree": 2, "disagree": 0, "too_close_to_tell": 1}, "mean_difference": -0.0333, "mean_absolute_difference_as_percent_of_the_mean_size": 51.6, "mean_absolute_difference_in_changes_between_members_as_percent_of_their_mean_size": 68.1}, "ωB97M-V against r²SCAN+rVV10": {"on_each_member's_sign": {"agree": 2, "disagree": 0, "too_close_to_tell": 1}, "on_each_pair's_order": {"agree": 3, "disagree": 0}, "mean_difference": -0.05, "mean_absolute_difference_as_percent_of_the_mean_size": 24.2, "mean_absolute_difference_in_changes_between_members_as_percent_of_their_mean_size": 27.7}, "RPBE against r²SCAN+rVV10": {"on_each_member's_sign": {"agree": 1, "disagree": 1, "too_close_to_tell": 1}, "on_each_pair's_order": {"agree": 1, "disagree": 1, "too_close_to_tell": 1}, "mean_difference": 0.0433, "mean_absolute_difference_as_percent_of_the_mean_size": 191.9, "mean_absolute_difference_in_changes_between_members_as_percent_of_their_mean_size": 229.8}}}, {"quantity": "the energy of the whole removal from this site by that reagent, in eV", "methods_and_checks": ["A model of a step in thermal atomic layer etching. Materials and reagents are varied systematically, so this pair needn't be a known or workable etch. Each value is the energy of its equation's right side less the left, so a large positive one is a very unfavourable step. What isn't in square brackets is a gas. Each gas is the one written molecule, though some would condense or form dimers, as those of Al and Ga do strongly. Plane-wave PAW DFT, with no zero-point terms. Learned potentials proposed the structures, r²SCAN+rVV10 converged them, and any other method is a single point on those. RPBE has no dispersion term, so can put a state that dispersion binds, as it does a large adsorbed molecule, far too high. This sort missed our check against the temperatures at which chlorosilanes and TiCl₄ begin to etch fluoride powders, which tests only an order. Over 17 cases, the energy of an atom's whole removal from one flat face in r²SCAN+rVV10 put 28 of 38 like pairs (74%) in the measured order, where the mark was 75% and chance gives 50%. Those cases rest on seven slabs, and no other ligand or sort of surface was tested. With two or more ligands on the atom, one search alone can miss a far lower form. "], "members": [{"member": "1", "note": "[surface] + Si(CH₃)₃(OCH₃) → [vacancy] + AlF₂(OCH₃) + SiF(CH₃)₃. The whole face can rebuild to a lower form. Its own record lists a doubt.", "r²SCAN+rVV10": 3.26, "HSE06-D3(BJ)": 3.16, "rev-vdW-DF2": 2.72, "RPBE": 1.65, "ωB97M-V": 3.1}, {"member": "2", "note": "[surface] + 2 Si(CH₃)₃(OCH₃) → [vacancy] + AlF(OCH₃)₂ + 2 SiF(CH₃)₃. The whole face can rebuild to a lower form. Its own record lists a doubt.", "r²SCAN+rVV10": 3.24, "HSE06-D3(BJ)": 3.15, "rev-vdW-DF2": 2.71, "RPBE": 1.59, "ωB97M-V": 3.09}, {"member": "3", "note": "[surface] + 3 Si(CH₃)₃(OCH₃) → [vacancy] + Al(OCH₃)₃ + 3 SiF(CH₃)₃. The whole face can rebuild to a lower form. Its own record lists a doubt.", "r²SCAN+rVV10": 3.24, "HSE06-D3(BJ)": 3.16, "rev-vdW-DF2": 2.74, "RPBE": 1.57, "ωB97M-V": 3.11}], "agreement": {"margin": 0.03, "all methods but RPBE": {"on_each_member's_sign": {"agree": 3, "disagree": 0}, "on_each_pair's_order": {"agree": 0, "disagree": 0, "too_close_to_tell": 3}}, "all methods": {"on_each_member's_sign": {"agree": 3, "disagree": 0}, "on_each_pair's_order": {"agree": 0, "disagree": 0, "too_close_to_tell": 3}}, "HSE06-D3(BJ) against r²SCAN+rVV10": {"on_each_member's_sign": {"agree": 3, "disagree": 0}, "on_each_pair's_order": {"agree": 0, "disagree": 0, "too_close_to_tell": 3}, "mean_difference": -0.09, "mean_absolute_difference_as_percent_of_the_mean_size": 2.8, "mean_absolute_difference_in_changes_between_members_as_percent_of_their_mean_size": null}, "rev-vdW-DF2 against r²SCAN+rVV10": {"on_each_member's_sign": {"agree": 3, "disagree": 0}, "on_each_pair's_order": {"agree": 0, "disagree": 0, "too_close_to_tell": 3}, "mean_difference": -0.523, "mean_absolute_difference_as_percent_of_the_mean_size": 16.1, "mean_absolute_difference_in_changes_between_members_as_percent_of_their_mean_size": null}, "ωB97M-V against r²SCAN+rVV10": {"on_each_member's_sign": {"agree": 3, "disagree": 0}, "on_each_pair's_order": {"agree": 0, "disagree": 0, "too_close_to_tell": 3}, "mean_difference": -0.147, "mean_absolute_difference_as_percent_of_the_mean_size": 4.5, "mean_absolute_difference_in_changes_between_members_as_percent_of_their_mean_size": null}, "RPBE against r²SCAN+rVV10": {"on_each_member's_sign": {"agree": 3, "disagree": 0}, "on_each_pair's_order": {"agree": 0, "disagree": 0, "too_close_to_tell": 3}, "mean_difference": -1.64, "mean_absolute_difference_as_percent_of_the_mean_size": 50.6, "mean_absolute_difference_in_changes_between_members_as_percent_of_their_mean_size": null}}}]}